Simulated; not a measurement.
{"formula": "YScZnAl", "space_group": "F-43m", "property": "vacancy", "of": {"defect": "Zn vacancy", "charge": 0}, "method": {"name": "r²SCAN supercell, relaxed in a fixed cell", "program": "dft", "known_error": "In 25 pure metals the vacancy's energy was 0.3 eV from the measured one on average and up to 1.1 eV off; no alloy or metallic compound was checked, and of magnetic compounds only two oxides, whose O vacancies were 0.3 and 0.9 eV too high."}, "notes": ["It is in a supercell of 48 atoms that repeats every 9.8 Å.", "In the compound the chemical potential of Zn is at most its element's, and wherever it is lower, the vacancy costs less by as much."], "caution": "Some of these results are doubtful; see the notes after them.", "values": {"formation_energy_with_its_atom_put_in_its_element_eV": 1.39, "the_same_with_no_atom_moved_eV": 1.47, "element_as": "hcp Zn (space group P6_3/mmc)", "change_of_net_moment_muB": 0.0}, "structure": {"cell": {"a": 6.954}, "sites": [["Y", "4a", 0, 0, 0], ["Sc", "4b", 0.5, 0.5, 0.5], ["Zn", "4c", 0.25, 0.25, 0.25], ["Al", "4d", 0.75, 0.75, 0.75]], "relaxed_in": "r²SCAN", "starting_structure": "a calculated one from the Alexandria database"}, "ground_state": {"method": "r²SCAN", "program": "dft", "energy_above_hull_meV_per_atom": 24, "magnetic_order": "none"}, "notes_on_the_results": {"notes": ["The energy with no atom moved is rough, since it adds the gain by relaxing as found on the relaxation's coarser k-points.", "Relaxing moves the nearest atoms: 4 Y by 0.09 Å inwards; 4 Sc by 0.01 Å inwards; 6 Al by 0.02 Å outwards.", "The final run's finer k-points raised the vacancy's energy by 0.13 eV, which is included. A learned potential (PET-OMat) gave DFT its first guess, and found no other low minimum by pushing the atoms around this vacancy."]}, "run_times": {"this_property": ["The learned potential PET-OMat, relaxations of a supercell with a vacancy (47 atoms, 1 defect position): 27 s on 16 vCPUs (AMD EPYC).", "r²SCAN relaxation in a fixed cell, 2 runs (18 k-points): 24 s (48 atoms, 3 steps) and 28 s (47 atoms, 5 steps) on 16 vCPUs (AMD EPYC).", "r²SCAN single point, 4 runs (47 atoms): from 21 s (18 k-points) to 92 s (144 k-points) on 16 vCPUs (AMD EPYC), summing to 4.0 min.", "r²SCAN single point, 2 runs (4 atoms): 3 s (6×6×6 k-mesh) and 5 s (12×12×12 k-mesh) on 4 vCPUs (AMD EPYC).", "Together these used 86 vCPU-minutes.", "Its runs, timed or not, include those on the perfect crystal, but not any shared ones behind its element's energy."]}}